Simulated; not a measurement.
{"formula": "GaSiPS", "space_group": "P3m1", "property": "electric field gradients and quadrupole couplings", "method": {"name": "r²SCAN+rVV10", "program": "dft", "known_error": "In our tests on 74 crystals, 83 quadrupole couplings of various elements lay typically 10% from the measured ones, and within 25% four times in five, though small ones can be far off."}, "notes": ["The gradients are for atoms at rest. Vzz is the tensor's principal value of largest size. A coupling is the size of eQVzz/h, for the isotope's tabulated quadrupole moment Q (Stone, IAEA, INDC(NDS)-0833, 2021).", "The remaining notes are on the crystal's structure and ground state.", "The gap in r²SCAN+rVV10 is typically 20 to 30% too narrow, by our tests."], "structure": {"cell": {"a": 3.557, "c": 7.755}, "sites": [["Ga", "1a", 0, 0, 0], ["Si", "1a", 0, 0, 0.3084], ["P", "1b", "1/3", "2/3", 0.4357], ["S", "1c", "2/3", "1/3", 0.8618]], "relaxed_in": "r²SCAN+rVV10", "starting_structure": "a calculated one from the Alexandria database"}, "values": {"sites": {"Ga": {"Vzz_1e21_V_per_m2": -8.73, "asymmetry": 0.0, "Vzz_axis": "along c (towards a neighbouring Si)", "isotope": "69Ga", "quadrupole_coupling_size_MHz": 36.1, "highest_NQR_line_MHz": 18.0}, "Si": {"Vzz_1e21_V_per_m2": -1.91, "asymmetry": 0.0}, "P": {"Vzz_1e21_V_per_m2": -5.6, "asymmetry": 0.0}, "S": {"Vzz_1e21_V_per_m2": -5.54, "asymmetry": 0.0, "isotope": "33S", "quadrupole_coupling_size_MHz": 9.3, "highest_NQR_line_MHz": 4.65}}}, "ground_state": {"method": "r²SCAN+rVV10", "program": "dft", "energy_above_hull_meV_per_atom": 86, "magnetic_order": "none"}, "notes_on_the_results": {"notes": ["By Löwdin's projections, Ga's p orbital along the axis of Vzz holds 0.71 electrons, and the two across it 0.52 each on average. These counts move charge from anions to cations, so they compare only between sites with like neighbours, and to about 0.03 electron. In our tests an imbalance of under 0.2 electron followed the gradient poorly."]}, "run_times": {"this_property": ["r²SCAN+rVV10 single point with electric field gradients (4 atoms, 540 k-points): 9 s on 4 vCPUs (AMD EPYC).", "r²SCAN+rVV10 single point (4 atoms, 540 k-points): 9 s on 4 vCPUs (AMD EPYC).", "Together these used 72 vCPU-seconds."]}}